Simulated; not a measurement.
{"formula": "Ba2Cu2Ga", "space_group": "R-3m", "property": "electric field gradients and quadrupole couplings", "method": {"name": "r²SCAN+rVV10", "program": "dft", "known_error": "In our tests on 74 crystals, none a known magnet or with a U, 83 quadrupole couplings lay typically 10% from the measured ones, but small ones can be far off, and in four salts with nearly degenerate d orbitals Fe's Mössbauer splittings were mostly 1.6 to 3 times too large."}, "notes": ["The gradients are for atoms at rest. Vzz is the tensor's principal value of largest size. A coupling is the size of eQVzz/h, for the isotope's tabulated quadrupole moment Q (Stone, IAEA, INDC(NDS)-0833, 2021).", "The gradients are those of the magnetic state, whose order, uneven filling of the orbitals or slight distortion can give a site a gradient or an asymmetry that the structure's symmetry forbids. Where it makes a site's atoms differ, the largest is given. An NQR line leaves out the hyperfine field of that order, which would split it."], "caution": "Some of these results are doubtful; see the notes after them.", "values": {"sites": {"Ba": {"Vzz_1e21_V_per_m2": -8.33, "asymmetry": 0.0, "isotope": "137Ba", "quadrupole_coupling_size_MHz": 47.5, "highest_NQR_line_MHz": 23.8}, "Cu": {"Vzz_1e21_V_per_m2": 6.7, "asymmetry": 0.0, "Vzz_axis": "along c", "isotope": "63Cu", "quadrupole_coupling_size_MHz": 35.6, "highest_NQR_line_MHz": 17.8}, "Ga": {"Vzz_1e21_V_per_m2": 6.48, "asymmetry": 0.0, "isotope": "69Ga", "quadrupole_coupling_size_MHz": 26.8, "highest_NQR_line_MHz": 13.4}}}, "structure": {"cell": {"a": 4.278, "c": 28.274}, "sites": [["Ba", "6c", 0, 0, 0.4285], ["Cu", "6c", 0, 0, 0.3199], ["Ga", "3a", 0, 0, 0]], "relaxed_in": "r²SCAN+rVV10", "starting_structure": "a calculated one from the Alexandria database"}, "ground_state": {"method": "r²SCAN+rVV10", "program": "dft", "energy_above_hull_meV_per_atom": 29, "magnetic_order": "ferromagnetic", "kind_of_order_is_decided_in_this_method": false}, "notes_on_the_results": {"notes": ["By Löwdin's projections, Cu's d orbitals hold 9.73 electrons, and dxy + dx²−y² − (dxz + dyz)/2 − dz² is −0.04, with z along the axis of Vzz. These counts move charge from anions to cations, so they compare only between sites with like neighbours, and to about 0.03 electron. A positive imbalance makes Vzz more positive, but uneven p orbitals, which aren't counted, often outweigh it.", "At Ba and Ga, a coarser mesh of k-points may change the gradient by up to a quarter, or by 0.04 × 10²¹ V/m² where it is small.", "The remaining notes are on the crystal's structure and ground state.", "An estimate puts this formula's other structure higher. It rests on a stored DFT result in the DFT code's r²SCAN, shifted by a fit to the scale of the DFT code's r²SCAN+rVV10. Only the shift depends on a structure that a learned potential relaxed.", "The magnetic order is undecided, since no order with opposed spins was tried. DFT often gives a metal weak moments that the real one lacks, so this one's may not be real."]}, "run_times": {"this_property": ["r²SCAN+rVV10 single point with electric field gradients, 2 runs (5 atoms, spin-polarised): 53 s (1,350 k-points) and 2.0 min (3,200 k-points) on 16 vCPUs (AMD EPYC).", "r²SCAN+rVV10 single point (5 atoms, 722 k-points, spin-polarised): 87 s on 16 vCPUs (AMD EPYC).", "Together these used 70 vCPU-minutes."]}}